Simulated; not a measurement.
{"formula": "Bi3AlO6", "space_group": "Cmc2_1", "property": "Bader charges", "method": {"name": "r²SCAN, with Bader's analysis of the density", "program": "our DFT code", "known_error": "In our tests on over 100 crystals, our DFT code's and VASP's mean charges of an element differed by 0.01 e in the median, and by about 0.3 e at most, in perchlorates, where our DFT code's match a calculation with all the electrons."}, "notes": ["Sites are numbered by element in the order of the structure's list, and are given only where an element's atoms differ by 0.05 e or more.", "A Bader charge is not an oxidation state: in a salt it's usually smaller, and in an alloy it also counts how the atoms share the space.", "Our own script averages the atoms' charges, and gives any maximum of the density on a bond between two like atoms of a non-metal or metalloid to those atoms.", "The values leave out spin–orbit coupling.", "The remaining notes are on the crystal's structure and ground state.", "With spin–orbit coupling a gap in r²SCAN is usually too narrow, so it needn't be nearer the real one than the gap without."], "structure": {"cell": {"a": 9.379, "b": 11.699, "c": 5.453}, "sites": [["Bi", "4a", 0, 0.1037, 0], ["Bi", "8b", 0.1919, 0.3851, -0.0128], ["Al", "4a", 0, 0.3031, 0.5456], ["O", "4a", 0, 0.2757, 0.2301], ["O", "4a", 0, 0.4387, 0.6906], ["O", "8b", 0.1574, 0.246, 0.6874], ["O", "8b", 0.1538, 0.028, 0.2507]], "relaxed_in": "r²SCAN", "starting_structure": "a calculated one from the Alexandria database"}, "values": {"mean_charges_e": {"Bi": 1.95, "Al": 2.54, "O": -1.4}, "charges_of_unlike_sites_e": {"O1": -1.5, "O2": -1.47, "O3": -1.45, "O4": -1.27}, "mean_basin_volumes_Å3": {"Bi": 18.3, "Al": 3.8, "O": 15.1}}, "ground_state": {"method": "r²SCAN", "program": "our DFT code", "energy_above_hull_meV_per_atom": 85, "magnetic_order": "none"}, "notes_on_the_results": {"notes": ["The remaining notes are on the crystal's structure and ground state.", "Without spin–orbit coupling, a wide gap in r²SCAN of an oxide of Bi is typically within about 10% of the measured edge of absorption."]}, "run_times": {"this_property": ["Our DFT code, r²SCAN single point with Bader charges (20 atoms, 128 k-points): 23 s on 4 vCPUs (AMD EPYC)."]}}